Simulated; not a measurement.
{"fragment": "SiF3", "formula": "SiF3", "face": "MnP-type RhSi(011)", "about": "Part of a network of reactions for the thermal atomic layer deposition of RhSi on itself. The slab was cut from the crystal at rev-vdW-DF2's lattice (a = 5.570, b = 3.107, c = 6.393 Å), and is 7.0 Å thick, with its lowest 50% of atoms held and Si outermost. In rev-vdW-DF2 it had the lowest surface energy of 38 endings of 9 low-index faces that aren't polar, each in its smallest cell, at chemical potentials midway between those of the film's equilibria with its two neighbouring solids. In rev-vdW-DF2's tests of this slab with Cl, CO and an adatom, a finer k-mesh than the energies' moved an energy of adsorption by up to 0.02 eV (1.2%), and more held layers by 0.05 eV (3.8%), where the percentages are of those energies' mean size. The film is taken to be this form of the crystal, though it may grow in another, or be amorphous.", "method": "Plane-wave PAW DFT. rev-vdW-DF2 made the structures and vibrations, from starts that learned potentials proposed, and r²SCAN+rVV10, optB88-vdW and RPBE are single points on those structures. optB88-vdW is close kin to rev-vdW-DF2, so their agreement shows little, and RPBE has no dispersion, so it binds large fragments too weakly. A star marks what is adsorbed. Each fragment is alone in its cell on a clean face, where a film that grows is crowded and rough. Energies are electronic, with no zero-point energy unless they say so. The slab is Rh48Si48, with its lowest 48 atoms held, in a cell of 1.58 nm² by 22.5 Å, with a dipole correction. Its k-mesh is 2×2 shifted for structures and 2×2 shifted for energies, which are extrapolated from a Gaussian smearing of 0.2 eV. Each energy had a search for lower electronic states. rev-vdW-DF2's also tested for a magnet, and the other methods have spin only where it found one. Free molecules and solids were relaxed in rev-vdW-DF2 too, in cells and meshes of their own, and each method has one cutoff for them and the slab. Atoms count as bonded within 1.22 times the sum of their covalent radii plus 0.1 Å, and hollows of different stacking aren't told apart. Wavenumbers are with the slab held still, so by the reduced mass the stretch of a bond to one of its atoms is too low, by up to about half where that atom is much the lighter.", "search": "The learned potential PET-MAD relaxed 112 starts, which were made by docking it at random sites. It then tried 64 changes to the lowest. Another learned potential relaxed 144 more starts. DFT relaxed 5 of the proposed structures.", "known_errors": ["Against 9 binding energies of H, O and small molecules on Ru, Rh and Ir, derived from measurements, the mean absolute error was 0.33 eV (29% of the mean size) in rev-vdW-DF2, 0.49 (43%) in r²SCAN+rVV10, 0.33 (29%) in optB88-vdW and 0.29 (25%) in RPBE. In rev-vdW-DF2, all of them were too strong. RPBE's error is mostly that of NH₃ and two alkanes, which it binds too weakly or not at all. In rev-vdW-DF2, 7 differences between them of over 0.2 eV (0.61 on average) were 25% off, and 100% had the right sign. So rev-vdW-DF2 missed our pass mark (0.2 eV and 25%, with differences under 50% off and 85% right in sign). Trends between faces are barely tested. No measured case had a halogen, a precursor or a large ligand, or was on Mo or a compound.", "A random 75 early fragments were searched again, about three times as hard and from another seed. In rev-vdW-DF2 that found a state over 0.1 eV lower (3% of a mean formation energy) in 6 of them, by at most 0.8 eV. The larger ones among them had had about 50 to 65 starts on PET-MAD, where later ones have 112."], "first_starts_that_became_something_else_on_PET-MAD": {"SiF2* + F*": 8, "SiF* + 2 F*": 1}, "formation_energy_eV": {"reaction": "3 HF(g) + SiH4(g) → SiF3* + 3.5 H2(g)", "rev-vdW-DF2": -4.81, "r²SCAN+rVV10": -5.19, "optB88-vdW": -4.98, "RPBE": -3.81, "range": "1.38 eV, 29% of their mean size (0.38 eV without RPBE)", "signs": "agree"}, "in_rev-vdW-DF2": {"bonded": "Si to 2 Rh", "bonds_to_the_slab_Å": {"Si2–Rh(s)": [2.33, 3.04]}, "own_bonds_Å": {"F1–Si2": 1.62, "Si2–F3": 1.61, "Si2–F4": 1.61}, "bader_charge_e": 0.0, "bader_charges_e": {"F1": -0.86, "Si2": 2.59, "F3": -0.86, "F4": -0.87}, "work_function_eV": {"clean": 4.84, "with_it": 5.28}, "d_band_centre_of_the_bonded_atoms_when_clean_eV": -2.06, "largest_move_of_a_slab_atom_Å": 0.23, "wavenumbers_cm-1": "35 49 57 159 173 180 285 307 425 759 829 839", "poses_and_their_eV_above_it_on_the_structures_mesh": [["Si to 2 Rh", 0.0], ["Si to 1 Rh", 0.0]], "structure_Å": "F1 0.00 0.00 2.63; Si2 1.05 -0.74 1.64; F3 1.07 -2.24 2.22; F4 2.46 -0.11 2.12; Rh(s) 0.41 -0.41 -0.57; Rh(s) 2.45 -2.35 -0.52"}, "run_times": ["a search for a fragment's poses with the learned potential PET-MAD (100 atoms): 442 s on 16 vCPUs (AMD EPYC).", "relaxations with a learned potential, and not DFT (100 atoms): 23 s on one shared H100.", "rev-vdW-DF2 relaxation of a slab, 6 runs (96 to 100 atoms): 34 to 358 s each on 16 vCPUs (AMD EPYC, Intel Xeon).", "rev-vdW-DF2 single point on a slab, with a search for lower electronic states, 3 runs (96 to 100 atoms): 20 to 257 s each on 16 vCPUs (AMD EPYC).", "r²SCAN+rVV10 single point on a slab, with a search for lower electronic states, 2 runs (96 to 100 atoms): 98 to 312 s each on 16 vCPUs (AMD EPYC, Intel Xeon).", "optB88-vdW single point on a slab, with a search for lower electronic states, 2 runs (96 to 100 atoms): 34 to 36 s each on 16 vCPUs (AMD EPYC).", "RPBE single point on a slab, with a search for lower electronic states, 2 runs (96 to 100 atoms): 19 to 36 s each on 16 vCPUs (AMD EPYC).", "rev-vdW-DF2 force constants of an adsorbate by finite differences in the DFT code (100 atoms): 675 s on 16 vCPUs (Intel Xeon)."]}